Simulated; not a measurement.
{"series": "on α-cristobalite SiO₂(101) with 4.9 single silanols per nm²: first SiH₂(NHtBu)₂ binds at O–H and loses NHtBu as tBuNH₂; and in this step HY replaces the grafted group's H with Y, releasing H₂", "what_changes": "the molecule HY", "about": "These values are gathered from the members' own records, and the series may have further members that aren't given here. A pair of members is compared in the methods that have both. The methods disagree on it if two put it in opposite orders, each by more than any stated margin, and it's otherwise too close to tell if one is within that margin. Signs are counted likewise. A percentage is null where the mean size is within the margin. Agreement between methods doesn't show that they're right.", "quantities": [{"quantity": "the barrier from the lowest earlier minimum on the surface to the saddle, in eV", "methods_and_checks": ["Plane-wave PAW DFT on slabs in VASP 6.6.1, with no zero-point terms. A learned potential proposed the structures, r²SCAN+rVV10 converged them, and any other method is a single point on those. This sort of step missed our check against measurements. Against 4 measured apparent activation energies, of silanes with silica's OH and of water with Al–CH₃, with zero-point terms added, r²SCAN+rVV10 was off by 0.27 eV on average (31% of their mean size), and too low in 2. On the same structures the error was 0.26 eV (30%) in HSE06-D3(BJ), 0.28 eV (33%) in rev-vdW-DF2, 0.48 eV (56%) in RPBE. Of 5 differences over 0.3 eV between those cases, r²SCAN+rVV10 had the right sign in 3, and was off by 0.45 eV (55%) on average. One reference was measured in supercritical CO₂, and one is our slope through two measured rates. No barrier of a metal precursor, or on a nitride, was checked. As a rough test of energies, one molecule's ligand exchanges in r²SCAN+rVV10 released this share of a whole cycle's measured heat, which includes the film's condensation: 72% for Al₂O₃. These checks, and any counts of repeated searches, are from calculations in our DFT code, another code. On our DFT code's structures for 81 cases, VASP's barriers and energies differed from that code's by a mean 0.016 eV in r²SCAN+rVV10 (1.4% of their mean size), by 0.009 eV or less in HSE06-D3(BJ) and RPBE (under 1%), and by 0.031 eV in rev-vdW-DF2 (3%). In the 38 quickest of 64 cases that were repeated whole, r²SCAN+rVV10's values differed by a median 0.013 eV (1%). But three of those searches ended with another path or site, and had values up to fourfold, or 1.5 eV, apart. RPBE has no dispersion term, so can put a state that dispersion binds, as it does a large adsorbed molecule, far too high. The methods' agreement is therefore also counted without it. A value “on a cluster” is a hybrid's on the slab, corrected to the named method on a cluster that is cut from it, and so isn't independent of that hybrid's."], "members": [{"member": "H₂O", "note": "Its own record lists a doubt.", "r²SCAN+rVV10": 1.61, "CCSD(T) on a cluster": 2.0, "HSE06-D3(BJ)": 1.74, "rev-vdW-DF2": 1.61, "RPBE": 1.63, "ωB97M-V on a cluster": 1.93}, {"member": "NH₃", "note": "Its own record lists a doubt.", "r²SCAN+rVV10": 1.47, "CCSD(T) on a cluster": 1.8, "HSE06-D3(BJ)": 1.57, "rev-vdW-DF2": 1.44, "RPBE": 1.67, "ωB97M-V on a cluster": 1.76}], "agreement": {"margin": 0.03, "all methods but CCSD(T) on a cluster and RPBE and ωB97M-V on a cluster": {"on_each_member's_sign": {"agree": 2, "disagree": 0}, "on_each_pair's_order": {"agree": 1, "disagree": 0}}, "all methods": {"on_each_member's_sign": {"agree": 2, "disagree": 0}, "on_each_pair's_order": {"agree": 0, "disagree": 1}}, "HSE06-D3(BJ) against r²SCAN+rVV10": {"on_each_member's_sign": {"agree": 2, "disagree": 0}, "on_each_pair's_order": {"agree": 1, "disagree": 0}, "mean_difference": 0.115, "mean_absolute_difference_as_percent_of_the_mean_size": 7.5, "mean_absolute_difference_in_changes_between_members_as_percent_of_their_mean_size": 21.4}, "rev-vdW-DF2 against r²SCAN+rVV10": {"on_each_member's_sign": {"agree": 2, "disagree": 0}, "on_each_pair's_order": {"agree": 1, "disagree": 0}, "mean_difference": -0.015, "mean_absolute_difference_as_percent_of_the_mean_size": 1.0, "mean_absolute_difference_in_changes_between_members_as_percent_of_their_mean_size": 21.4}, "CCSD(T) on a cluster against r²SCAN+rVV10": {"on_each_member's_sign": {"agree": 2, "disagree": 0}, "on_each_pair's_order": {"agree": 1, "disagree": 0}, "mean_difference": 0.36, "mean_absolute_difference_as_percent_of_the_mean_size": 23.4, "mean_absolute_difference_in_changes_between_members_as_percent_of_their_mean_size": 42.9}, "RPBE against r²SCAN+rVV10": {"on_each_member's_sign": {"agree": 2, "disagree": 0}, "on_each_pair's_order": {"agree": 0, "disagree": 1}, "mean_difference": 0.11, "mean_absolute_difference_as_percent_of_the_mean_size": 7.1, "mean_absolute_difference_in_changes_between_members_as_percent_of_their_mean_size": 128.6}, "ωB97M-V on a cluster against r²SCAN+rVV10": {"on_each_member's_sign": {"agree": 2, "disagree": 0}, "on_each_pair's_order": {"agree": 1, "disagree": 0}, "mean_difference": 0.305, "mean_absolute_difference_as_percent_of_the_mean_size": 19.8, "mean_absolute_difference_in_changes_between_members_as_percent_of_their_mean_size": 21.4}}}, {"quantity": "the largest rise on the whole way from the reactants to the products, any desorption included, in eV", "methods_and_checks": ["Plane-wave PAW DFT on slabs in VASP 6.6.1, with no zero-point terms. A learned potential proposed the structures, r²SCAN+rVV10 converged them, and any other method is a single point on those. This sort of step missed our check against measurements. Against 4 measured apparent activation energies, of silanes with silica's OH and of water with Al–CH₃, with zero-point terms added, r²SCAN+rVV10 was off by 0.27 eV on average (31% of their mean size), and too low in 2. On the same structures the error was 0.26 eV (30%) in HSE06-D3(BJ), 0.28 eV (33%) in rev-vdW-DF2, 0.48 eV (56%) in RPBE. Of 5 differences over 0.3 eV between those cases, r²SCAN+rVV10 had the right sign in 3, and was off by 0.45 eV (55%) on average. One reference was measured in supercritical CO₂, and one is our slope through two measured rates. No barrier of a metal precursor, or on a nitride, was checked. As a rough test of energies, one molecule's ligand exchanges in r²SCAN+rVV10 released this share of a whole cycle's measured heat, which includes the film's condensation: 72% for Al₂O₃. These checks, and any counts of repeated searches, are from calculations in our DFT code, another code. On our DFT code's structures for 81 cases, VASP's barriers and energies differed from that code's by a mean 0.016 eV in r²SCAN+rVV10 (1.4% of their mean size), by 0.009 eV or less in HSE06-D3(BJ) and RPBE (under 1%), and by 0.031 eV in rev-vdW-DF2 (3%). In the 38 quickest of 64 cases that were repeated whole, r²SCAN+rVV10's values differed by a median 0.013 eV (1%). But three of those searches ended with another path or site, and had values up to fourfold, or 1.5 eV, apart. RPBE has no dispersion term, so can put a state that dispersion binds, as it does a large adsorbed molecule, far too high. The methods' agreement is therefore also counted without it. A value “on a cluster” is a hybrid's on the slab, corrected to the named method on a cluster that is cut from it, and so isn't independent of that hybrid's."], "members": [{"member": "H₂O", "note": "Its own record lists a doubt.", "r²SCAN+rVV10": 1.61, "CCSD(T) on a cluster": 2.0, "HSE06-D3(BJ)": 1.74, "rev-vdW-DF2": 1.61, "RPBE": 1.63, "ωB97M-V on a cluster": 1.93}, {"member": "NH₃", "note": "Its own record lists a doubt.", "r²SCAN+rVV10": 1.47, "CCSD(T) on a cluster": 1.8, "HSE06-D3(BJ)": 1.57, "rev-vdW-DF2": 1.44, "RPBE": 1.67, "ωB97M-V on a cluster": 1.76}], "agreement": {"margin": 0.03, "all methods but CCSD(T) on a cluster and RPBE and ωB97M-V on a cluster": {"on_each_member's_sign": {"agree": 2, "disagree": 0}, "on_each_pair's_order": {"agree": 1, "disagree": 0}}, "all methods": {"on_each_member's_sign": {"agree": 2, "disagree": 0}, "on_each_pair's_order": {"agree": 0, "disagree": 1}}, "HSE06-D3(BJ) against r²SCAN+rVV10": {"on_each_member's_sign": {"agree": 2, "disagree": 0}, "on_each_pair's_order": {"agree": 1, "disagree": 0}, "mean_difference": 0.115, "mean_absolute_difference_as_percent_of_the_mean_size": 7.5, "mean_absolute_difference_in_changes_between_members_as_percent_of_their_mean_size": 21.4}, "rev-vdW-DF2 against r²SCAN+rVV10": {"on_each_member's_sign": {"agree": 2, "disagree": 0}, "on_each_pair's_order": {"agree": 1, "disagree": 0}, "mean_difference": -0.015, "mean_absolute_difference_as_percent_of_the_mean_size": 1.0, "mean_absolute_difference_in_changes_between_members_as_percent_of_their_mean_size": 21.4}, "CCSD(T) on a cluster against r²SCAN+rVV10": {"on_each_member's_sign": {"agree": 2, "disagree": 0}, "on_each_pair's_order": {"agree": 1, "disagree": 0}, "mean_difference": 0.36, "mean_absolute_difference_as_percent_of_the_mean_size": 23.4, "mean_absolute_difference_in_changes_between_members_as_percent_of_their_mean_size": 42.9}, "RPBE against r²SCAN+rVV10": {"on_each_member's_sign": {"agree": 2, "disagree": 0}, "on_each_pair's_order": {"agree": 0, "disagree": 1}, "mean_difference": 0.11, "mean_absolute_difference_as_percent_of_the_mean_size": 7.1, "mean_absolute_difference_in_changes_between_members_as_percent_of_their_mean_size": 128.6}, "ωB97M-V on a cluster against r²SCAN+rVV10": {"on_each_member's_sign": {"agree": 2, "disagree": 0}, "on_each_pair's_order": {"agree": 1, "disagree": 0}, "mean_difference": 0.305, "mean_absolute_difference_as_percent_of_the_mean_size": 19.8, "mean_absolute_difference_in_changes_between_members_as_percent_of_their_mean_size": 21.4}}}, {"quantity": "the saddle's energy from the gas, in eV", "methods_and_checks": ["Plane-wave PAW DFT on slabs in VASP 6.6.1, with no zero-point terms. A learned potential proposed the structures, r²SCAN+rVV10 converged them, and any other method is a single point on those. This sort of step missed our check against measurements. Against 4 measured apparent activation energies, of silanes with silica's OH and of water with Al–CH₃, with zero-point terms added, r²SCAN+rVV10 was off by 0.27 eV on average (31% of their mean size), and too low in 2. On the same structures the error was 0.26 eV (30%) in HSE06-D3(BJ), 0.28 eV (33%) in rev-vdW-DF2, 0.48 eV (56%) in RPBE. Of 5 differences over 0.3 eV between those cases, r²SCAN+rVV10 had the right sign in 3, and was off by 0.45 eV (55%) on average. One reference was measured in supercritical CO₂, and one is our slope through two measured rates. No barrier of a metal precursor, or on a nitride, was checked. As a rough test of energies, one molecule's ligand exchanges in r²SCAN+rVV10 released this share of a whole cycle's measured heat, which includes the film's condensation: 72% for Al₂O₃. These checks, and any counts of repeated searches, are from calculations in our DFT code, another code. On our DFT code's structures for 81 cases, VASP's barriers and energies differed from that code's by a mean 0.016 eV in r²SCAN+rVV10 (1.4% of their mean size), by 0.009 eV or less in HSE06-D3(BJ) and RPBE (under 1%), and by 0.031 eV in rev-vdW-DF2 (3%). In the 38 quickest of 64 cases that were repeated whole, r²SCAN+rVV10's values differed by a median 0.013 eV (1%). But three of those searches ended with another path or site, and had values up to fourfold, or 1.5 eV, apart. RPBE has no dispersion term, so can put a state that dispersion binds, as it does a large adsorbed molecule, far too high. The methods' agreement is therefore also counted without it. A value “on a cluster” is a hybrid's on the slab, corrected to the named method on a cluster that is cut from it, and so isn't independent of that hybrid's."], "members": [{"member": "H₂O", "note": "Its own record lists a doubt.", "r²SCAN+rVV10": 0.82, "CCSD(T) on a cluster": 1.25, "HSE06-D3(BJ)": 0.98, "rev-vdW-DF2": 0.87, "RPBE": 1.24, "ωB97M-V on a cluster": 1.17}, {"member": "NH₃", "note": "Its own record lists a doubt.", "r²SCAN+rVV10": 0.78, "CCSD(T) on a cluster": 1.11, "HSE06-D3(BJ)": 0.88, "rev-vdW-DF2": 0.79, "RPBE": 1.31, "ωB97M-V on a cluster": 1.07}], "agreement": {"margin": 0.03, "all methods but CCSD(T) on a cluster and RPBE and ωB97M-V on a cluster": {"on_each_member's_sign": {"agree": 2, "disagree": 0}, "on_each_pair's_order": {"agree": 1, "disagree": 0}}, "all methods": {"on_each_member's_sign": {"agree": 2, "disagree": 0}, "on_each_pair's_order": {"agree": 0, "disagree": 1}}, "HSE06-D3(BJ) against r²SCAN+rVV10": {"on_each_member's_sign": {"agree": 2, "disagree": 0}, "on_each_pair's_order": {"agree": 1, "disagree": 0}, "mean_difference": 0.13, "mean_absolute_difference_as_percent_of_the_mean_size": 16.2, "mean_absolute_difference_in_changes_between_members_as_percent_of_their_mean_size": 150.0}, "rev-vdW-DF2 against r²SCAN+rVV10": {"on_each_member's_sign": {"agree": 2, "disagree": 0}, "on_each_pair's_order": {"agree": 1, "disagree": 0}, "mean_difference": 0.03, "mean_absolute_difference_as_percent_of_the_mean_size": 3.8, "mean_absolute_difference_in_changes_between_members_as_percent_of_their_mean_size": 100.0}, "CCSD(T) on a cluster against r²SCAN+rVV10": {"on_each_member's_sign": {"agree": 2, "disagree": 0}, "on_each_pair's_order": {"agree": 1, "disagree": 0}, "mean_difference": 0.38, "mean_absolute_difference_as_percent_of_the_mean_size": 47.5, "mean_absolute_difference_in_changes_between_members_as_percent_of_their_mean_size": 250.0}, "RPBE against r²SCAN+rVV10": {"on_each_member's_sign": {"agree": 2, "disagree": 0}, "on_each_pair's_order": {"agree": 0, "disagree": 1}, "mean_difference": 0.475, "mean_absolute_difference_as_percent_of_the_mean_size": 59.4, "mean_absolute_difference_in_changes_between_members_as_percent_of_their_mean_size": 275.0}, "ωB97M-V on a cluster against r²SCAN+rVV10": {"on_each_member's_sign": {"agree": 2, "disagree": 0}, "on_each_pair's_order": {"agree": 1, "disagree": 0}, "mean_difference": 0.32, "mean_absolute_difference_as_percent_of_the_mean_size": 40.0, "mean_absolute_difference_in_changes_between_members_as_percent_of_their_mean_size": 150.0}}}, {"quantity": "the adsorption energy, in eV", "methods_and_checks": ["Plane-wave PAW DFT on slabs in VASP 6.6.1, with no zero-point terms. A learned potential proposed the structures, r²SCAN+rVV10 converged them, and any other method is a single point on those. This sort of step missed our check against measurements. Against 4 measured apparent activation energies, of silanes with silica's OH and of water with Al–CH₃, with zero-point terms added, r²SCAN+rVV10 was off by 0.27 eV on average (31% of their mean size), and too low in 2. On the same structures the error was 0.26 eV (30%) in HSE06-D3(BJ), 0.28 eV (33%) in rev-vdW-DF2, 0.48 eV (56%) in RPBE. Of 5 differences over 0.3 eV between those cases, r²SCAN+rVV10 had the right sign in 3, and was off by 0.45 eV (55%) on average. One reference was measured in supercritical CO₂, and one is our slope through two measured rates. No barrier of a metal precursor, or on a nitride, was checked. As a rough test of energies, one molecule's ligand exchanges in r²SCAN+rVV10 released this share of a whole cycle's measured heat, which includes the film's condensation: 72% for Al₂O₃. These checks, and any counts of repeated searches, are from calculations in our DFT code, another code. On our DFT code's structures for 81 cases, VASP's barriers and energies differed from that code's by a mean 0.016 eV in r²SCAN+rVV10 (1.4% of their mean size), by 0.009 eV or less in HSE06-D3(BJ) and RPBE (under 1%), and by 0.031 eV in rev-vdW-DF2 (3%). In the 38 quickest of 64 cases that were repeated whole, r²SCAN+rVV10's values differed by a median 0.013 eV (1%). But three of those searches ended with another path or site, and had values up to fourfold, or 1.5 eV, apart. RPBE has no dispersion term, so can put a state that dispersion binds, as it does a large adsorbed molecule, far too high. The methods' agreement is therefore also counted without it. A value “on a cluster” is a hybrid's on the slab, corrected to the named method on a cluster that is cut from it, and so isn't independent of that hybrid's."], "members": [{"member": "H₂O", "note": "Its own record lists a doubt.", "r²SCAN+rVV10": -0.78, "CCSD(T) on a cluster": -0.75, "HSE06-D3(BJ)": -0.76, "rev-vdW-DF2": -0.73, "RPBE": -0.39, "ωB97M-V on a cluster": -0.76}, {"member": "NH₃", "note": "Its own record lists a doubt.", "r²SCAN+rVV10": -0.68, "CCSD(T) on a cluster": -0.69, "HSE06-D3(BJ)": -0.69, "rev-vdW-DF2": -0.64, "RPBE": -0.36, "ωB97M-V on a cluster": -0.69}], "agreement": {"margin": 0.03, "all methods but CCSD(T) on a cluster and RPBE and ωB97M-V on a cluster": {"on_each_member's_sign": {"agree": 2, "disagree": 0}, "on_each_pair's_order": {"agree": 1, "disagree": 0}}, "all methods": {"on_each_member's_sign": {"agree": 2, "disagree": 0}, "on_each_pair's_order": {"agree": 0, "disagree": 0, "too_close_to_tell": 1}}, "HSE06-D3(BJ) against r²SCAN+rVV10": {"on_each_member's_sign": {"agree": 2, "disagree": 0}, "on_each_pair's_order": {"agree": 1, "disagree": 0}, "mean_difference": 0.005, "mean_absolute_difference_as_percent_of_the_mean_size": 2.1, "mean_absolute_difference_in_changes_between_members_as_percent_of_their_mean_size": 30.0}, "rev-vdW-DF2 against r²SCAN+rVV10": {"on_each_member's_sign": {"agree": 2, "disagree": 0}, "on_each_pair's_order": {"agree": 1, "disagree": 0}, "mean_difference": 0.045, "mean_absolute_difference_as_percent_of_the_mean_size": 6.2, "mean_absolute_difference_in_changes_between_members_as_percent_of_their_mean_size": 10.0}, "CCSD(T) on a cluster against r²SCAN+rVV10": {"on_each_member's_sign": {"agree": 2, "disagree": 0}, "on_each_pair's_order": {"agree": 1, "disagree": 0}, "mean_difference": 0.01, "mean_absolute_difference_as_percent_of_the_mean_size": 2.7, "mean_absolute_difference_in_changes_between_members_as_percent_of_their_mean_size": 40.0}, "RPBE against r²SCAN+rVV10": {"on_each_member's_sign": {"agree": 2, "disagree": 0}, "on_each_pair's_order": {"agree": 0, "disagree": 0, "too_close_to_tell": 1}, "mean_difference": 0.355, "mean_absolute_difference_as_percent_of_the_mean_size": 48.6, "mean_absolute_difference_in_changes_between_members_as_percent_of_their_mean_size": 70.0}, "ωB97M-V on a cluster against r²SCAN+rVV10": {"on_each_member's_sign": {"agree": 2, "disagree": 0}, "on_each_pair's_order": {"agree": 1, "disagree": 0}, "mean_difference": 0.005, "mean_absolute_difference_as_percent_of_the_mean_size": 2.1, "mean_absolute_difference_in_changes_between_members_as_percent_of_their_mean_size": 30.0}}}, {"quantity": "the reaction energy, in eV", "methods_and_checks": ["Plane-wave PAW DFT on slabs in VASP 6.6.1, with no zero-point terms. A learned potential proposed the structures, r²SCAN+rVV10 converged them, and any other method is a single point on those. This sort of step missed our check against measurements. Against 4 measured apparent activation energies, of silanes with silica's OH and of water with Al–CH₃, with zero-point terms added, r²SCAN+rVV10 was off by 0.27 eV on average (31% of their mean size), and too low in 2. On the same structures the error was 0.26 eV (30%) in HSE06-D3(BJ), 0.28 eV (33%) in rev-vdW-DF2, 0.48 eV (56%) in RPBE. Of 5 differences over 0.3 eV between those cases, r²SCAN+rVV10 had the right sign in 3, and was off by 0.45 eV (55%) on average. One reference was measured in supercritical CO₂, and one is our slope through two measured rates. No barrier of a metal precursor, or on a nitride, was checked. As a rough test of energies, one molecule's ligand exchanges in r²SCAN+rVV10 released this share of a whole cycle's measured heat, which includes the film's condensation: 72% for Al₂O₃. These checks, and any counts of repeated searches, are from calculations in our DFT code, another code. On our DFT code's structures for 81 cases, VASP's barriers and energies differed from that code's by a mean 0.016 eV in r²SCAN+rVV10 (1.4% of their mean size), by 0.009 eV or less in HSE06-D3(BJ) and RPBE (under 1%), and by 0.031 eV in rev-vdW-DF2 (3%). In the 38 quickest of 64 cases that were repeated whole, r²SCAN+rVV10's values differed by a median 0.013 eV (1%). But three of those searches ended with another path or site, and had values up to fourfold, or 1.5 eV, apart. RPBE has no dispersion term, so can put a state that dispersion binds, as it does a large adsorbed molecule, far too high. The methods' agreement is therefore also counted without it. A value “on a cluster” is a hybrid's on the slab, corrected to the named method on a cluster that is cut from it, and so isn't independent of that hybrid's."], "members": [{"member": "H₂O", "note": "Its own record lists a doubt.", "r²SCAN+rVV10": -1.34, "HSE06-D3(BJ)": -1.17, "rev-vdW-DF2": -1.23, "RPBE": -0.93}, {"member": "NH₃", "note": "Its own record lists a doubt.", "r²SCAN+rVV10": -0.79, "CCSD(T) on a cluster": -0.69, "HSE06-D3(BJ)": -0.69, "rev-vdW-DF2": -0.74, "RPBE": -0.4, "ωB97M-V on a cluster": -0.71}], "agreement": {"margin": 0.03, "all methods but RPBE and CCSD(T) on a cluster and ωB97M-V on a cluster": {"on_each_member's_sign": {"agree": 2, "disagree": 0}, "on_each_pair's_order": {"agree": 1, "disagree": 0}}, "all methods": {"on_each_member's_sign": {"agree": 2, "disagree": 0}, "on_each_pair's_order": {"agree": 1, "disagree": 0}}, "HSE06-D3(BJ) against r²SCAN+rVV10": {"on_each_member's_sign": {"agree": 2, "disagree": 0}, "on_each_pair's_order": {"agree": 1, "disagree": 0}, "mean_difference": 0.135, "mean_absolute_difference_as_percent_of_the_mean_size": 12.7, "mean_absolute_difference_in_changes_between_members_as_percent_of_their_mean_size": 12.7}, "rev-vdW-DF2 against r²SCAN+rVV10": {"on_each_member's_sign": {"agree": 2, "disagree": 0}, "on_each_pair's_order": {"agree": 1, "disagree": 0}, "mean_difference": 0.08, "mean_absolute_difference_as_percent_of_the_mean_size": 7.5, "mean_absolute_difference_in_changes_between_members_as_percent_of_their_mean_size": 10.9}, "RPBE against r²SCAN+rVV10": {"on_each_member's_sign": {"agree": 2, "disagree": 0}, "on_each_pair's_order": {"agree": 1, "disagree": 0}, "mean_difference": 0.4, "mean_absolute_difference_as_percent_of_the_mean_size": 37.6, "mean_absolute_difference_in_changes_between_members_as_percent_of_their_mean_size": 3.6}}}]}